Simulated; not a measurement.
{"formula": "BiCu3S3", "space_group": "P2_12_12_1", "property": "relaxed structure and ground state", "method": {"name": "MS2", "program": "VASP 6.6.1", "in_general": "The crystal is relaxed with density functional theory in VASP, a plane-wave PAW code, using MS2, a meta-GGA functional, with spin. DFT starts from a learned potential's guess (PET-MAD or PET-OMat) where that lies near the starting structure, and from the starting structure too where the guess goes far. A few collinear magnetic orders are tried wherever a moment survives, and the relaxation keeps the starting symmetry unless such an order lowers it. All this is at 0 K, for perfectly ordered crystals, without zero-point energy, spin–orbit coupling, a Hubbard U or long-range dispersion forces. VASP gives the energies, forces and stresses, and our own optimiser moves the atoms and the cell, with the stress corrected for the finite cutoff. In our tests, runs on one structure settled in states up to 0.17 eV per atom apart, and volumes were up to 8% too small.", "caveats": ["Spin–orbit coupling, which is left out, may narrow or close this gap. In our tests on 266 insulators with bismuth, pooled over methods from PBE and r²SCAN to hybrids and G₀W₀, it took 0.45 eV off the gap in the median, and up to 1.7."]}, "values": {"volume_Å3_per_atom": 18.14, "density_g_per_cm3": 6.48, "formation_energy_eV_per_atom": -0.148, "band_gap_eV": 0.59, "least_direct_gap_eV": 0.92, "magnetic_order": "none"}, "structure": {"cell": {"a": 6.393, "b": 7.493, "c": 10.603}, "sites": [["Bi", "4a", 0.1197, 0.1701, 0.2634], ["Cu", "4a", -0.0016, 0.5566, 0.5461], ["Cu", "4a", 0.011, 0.2084, 0.6016], ["Cu", "4a", 0.1151, 0.382, 0.9224], ["S", "4a", 0.1072, 0.8098, 0.4244], ["S", "4a", 0.1285, 0.8294, 0.0732], ["S", "4a", 0.1365, 0.5441, 0.7432]], "relaxed_in": "MS2", "starting_structure": "a measured one from the Crystallography Open Database", "before_relaxation": {"space_group": "P2_12_12_1", "cell": {"a": 6.716, "b": 7.723, "c": 10.395}, "sites": [["Bi", "4a", 0.1286, 0.1972, 0.256], ["Cu", "4a", 0.0263, 0.5573, 0.5356], ["Cu", "4a", 0.0784, 0.1904, 0.6047], ["Cu", "4a", 0.1376, 0.3518, 0.9017], ["S", "4a", 0.0862, 0.8214, 0.4305], ["S", "4a", 0.0922, 0.8177, 0.0633], ["S", "4a", 0.1092, 0.5542, 0.7462]]}}, "measured": ["Measured at an unlisted temperature: a = 6.716 Å, b = 7.723 Å and c = 10.395 Å (Kocman and Nuffield, Acta Crystallographica B, 1973; COD 9007578). The relaxed volume is 5.8% smaller. In the measured cell, the relaxed fractional coordinates put the farthest atom 0.47 Å from its measured place. One Bi atom's 3 nearest S in the measured crystal lie at a mean of 2.59 Å, and in the relaxed one the same atoms lie at a mean of 2.66 Å. Either the calculation or the measurement may be at fault, since published coordinates are often much less sure than the cell."], "notes_on_the_results": {"notes": ["Relaxed BiCu₃S₃: space group P2_12_12_1, 28 atoms in the primitive cell, 18.14 Å³ per atom, 6.48 g/cm³", "Neighbours: Bi has 5 S (3 at 2.64 to 2.68 and 2 at 3.20 to 3.25 Å) and 1 Cu at 3.02 Å [1 more S at 3.48 Å]. Cu1 has 4 S (2 at 2.27, 1 at 2.40 and 1 at 2.71 Å) and 3 Cu (1 at 2.57, 1 at 2.68 and 1 at 2.83 Å) [CuS₄, with angles of 91 to 128°]. Cu2 has 4 S (3 at 2.25 to 2.34 and 1 at 3.04 Å), 2 Cu at 2.59 and 2.68 Å and 1 Bi at 3.02 Å [CuS₄, with angles of 84 to 131°; 1 more S at 3.58 Å]. Cu3 has 3 S (1 at 2.23, 1 at 2.26 and 1 at 2.28 Å) and 3 Cu (1 at 2.57, 1 at 2.59 and 1 at 2.83 Å). S1 has 4 Cu (3 at 2.23 to 2.40 and 1 at 2.71 Å) and 2 Bi at 2.68 and 3.20 Å. S2 has 3 Cu (1 at 2.25, 1 at 2.27 and 1 at 2.34 Å) and 2 Bi at 2.64 and 3.25 Å. S3 has 4 Cu (2 at 2.26, 1 at 2.27 and 1 at 3.04 Å) and 1 Bi at 2.66 Å.", "DFT ends in this structure from the starting structure. From a learned potential's guess it ends with 28 of the 28 atoms over 0.15 Å from their places here, by up to 0.64 Å for Cu, in a cell that is strained by up to 6%. That is 68 meV higher for all 28 atoms together.", "Formation energy: −0.148 eV per atom, from rhombohedral Bi (space group R-3m), fcc Cu (space group Fm-3m) and orthorhombic S₈ (space group Fddd).", "Magnetism: no moments survive from a start with parallel spins.", "Band gap (MS2): 0.59 eV, indirect, from a point near k = (0, 0.2, 0) to the zone-boundary point k = (0.5, 0, 0.5). The least direct gap is 0.92 eV, at a point near k = (0, 0.3, 0). Spin–orbit coupling, which is left out, may narrow or close this gap. In our tests on 266 insulators with bismuth, pooled over methods from PBE and r²SCAN to hybrids and G₀W₀, it took 0.45 eV off the gap in the median, and up to 1.7. Here k is in the reciprocal axes of the conventional cell."]}, "run_times": {"this_calculation": ["The learned potential PET-MAD, first guess at the structure, which DFT may not use (28 atoms): 15 s on 4 vCPUs (Intel Xeon).", "VASP, MS2 single point, 7 runs (28 atoms): from 9.8 min (12 k-points, spin-polarised, light settings) to 26 min (54 k-points) on 16 vCPUs (AMD EPYC), summing to 1.8 h.", "The learned potential PET-OMat, finite-difference Hessian to precondition DFT's relaxation, 3 runs (28 atoms): 13 to 17 s each on 4 vCPUs (AMD EPYC), summing to 46 s.", "VASP, MS2 relaxation, 3 runs (28 atoms): from 24 min (24 k-points, 5 steps) to 50 min (24 k-points, 7 steps) on 16 vCPUs (AMD EPYC), summing to 2.0 h.", "VASP, MS2 single point with band energies (28 atoms, 48 k-points, bands at 134 k-points): 49 min on 16 vCPUs (AMD EPYC).", "Together these used 73 vCPU-hours."]}}